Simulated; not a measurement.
{"material": "amorphous SiO₂/largely crystalline HfO₂ with an oxide layer of 75% P and 25% Sr", "family": "dipole layers between amorphous silica and largely crystalline hafnia", "design": {"dopant": "Sr", "codopant": "P", "share": 75}, "added_cations_1e14_per_cm2": {"P": 5.44, "Sr": 1.81}, "method": "Learned potentials made this structure. NEP89 quenched the two films, and PET-MAD relaxed them, and then, with every mass set to 25 u, melted the middle of the stack at 5000 K, held it at 3200 K for 4.5 ps, cooled it to 1400 K in 9 ps and then to 100 K, and relaxed it. r²SCAN at 500 eV (PAW, Γ point, dipole correction) then relaxed it for up to 12 steps, towards 0.12 eV/Å. Atoms tagged 0 stayed where the potentials put them, and those tagged 2 moved as one body. The undoped stacks' and crystalline oxides' values were calculated beforehand in the DFT code, with the same PAW files. A threshold shift is the vacuum step of a blank, which is the same stack with a layer of HfO₂, less this stack's. In trials with P alone, no chain of bonds joined the silica to the hafnia in 3 of 16 cells. The shift of such a cell is that of two separate faces with the oxide between them, and not of a bonded gate stack.", "check_against_measurements": "This method missed its check: for six elements, differences between mean shifts were 0.32 V off, where 0.25 was allowed and predicting no change gives 0.44. That supports a large change's direction, and not its size. The other quantities are unchecked. No measured shift was compared for P. Measured with Sr alone, in other stacks: the most negative of five caps of unknown dose (Kirsch et al., Applied Physics Letters, 2008), whose shifts were 0.25 to 0.6 V in size (Sivasubramani et al., VLSI Symposium 2007).", "limits": "There is no silicon channel, gate metal or fixed charge, and the layer was put at the interface by hand. The potentials have no explicit long-range electrostatics. PET-MAD's energies favour large dipoles more than r²SCAN's do, so it probably exaggerates differences between layers. The slab's free faces can set its gap. The melt's height is fixed by an assumed volume for each oxide, which the added thickness mostly repeats.", "note": "This is one small glass. Its step scatters from glass to glass by 0.6 to 1.2 V, depending on the layer, so only the mean of many is a prediction. A state's shares are as the DFT code divides it among the atoms, and another division would give other shares.", "zero_of_the_shifts": "The blank only adds HfO₂ to HfO₂, which should shift nothing, yet its vacuum step lies 0.26 ± 0.05 V from that of the stack with no layer, for an unknown cause. So the zero of these shifts is unsure by about that much, and those from the blank were mostly more negative than the measured ones.", "threshold_shift_of_all_cells_V": {"mean": -0.526, "standard_error": 0.096, "cells": 126, "mean_from_the_stack_with_no_layer": -0.262}, "r2SCAN": {"vacuum_step_hafnia_less_silica_eV": -0.343, "slab_gap_eV": 4.376, "highest_filled_state_shares": {"O": 0.95, "Si": 0.0, "Hf": 0.05, "P": 0.0, "Sr": 0.0}, "lowest_empty_state_shares": {"O": 0.38, "Si": 0.0, "Hf": 0.61, "P": 0.0, "Sr": 0.0}, "threshold_shift_V": -0.541, "largest_force_left_eV_per_angstrom": 0.51, "dopants": {"P": {"effective_coordination_number": 3.85, "oxygen_bond_angstrom": 1.537, "share_of_its_oxygens_on_Si": 0.1, "share_of_its_oxygens_on_Hf": 0.57}, "Sr": {"effective_coordination_number": 4.3, "oxygen_bond_angstrom": 2.481, "share_of_its_oxygens_on_Si": 0.0, "share_of_its_oxygens_on_Hf": 0.6}}, "Si_O_Si_bridges": 47, "oxygens_on_one_Si": 2, "O_O_bonds": 0}, "structure_from_the_learned_potentials": {"cell_angstrom": [10.5, 10.5, 30.0], "elements": "O Si O O O O Si O O O Si O O Si O O Si Si Si O O Si O O O Si Si O Si O O O Si O O Si Si O O Si O Si O Si O O O O Si Si O O Si O O Si O O Si O O O O O O O Si O O O Si O O O Hf O O O O O Hf O O Hf O O Hf O O O Hf O O O Hf O O O Hf O Hf O O O O O O O O O O O Hf O O Hf Hf Hf O O Hf O O Hf Hf Hf Hf Hf Hf Hf O O O Hf Hf Hf O O O O O O Hf O P O P O P P P O O O P O O O O Sr Sr O O O O O O O O", "tags": "0100100010110011011101001011001101001001100010000001001000010111011011111122122211121122122121122121112221121222221121222221212221111111211112121111111111111111111111111", "positions_angstrom": [[7.891, 5.193, 6.334], [9.289, 1.863, 10.342], [6.822, 0.282, 8.064], [1.609, 0.13, 8.015], [1.846, 1.501, 10.297], [0.536, 1.276, 5.893], [8.693, 3.921, 6.998], [8.406, 7.182, 8.036], [3.515, 8.804, 11.979], [0.491, 7.145, 7.928], [8.863, 4.73, 10.088], [7.771, 1.755, 9.877], [2.058, 3.404, 5.384], [9.74, 7.282, 8.974], [9.737, 6.105, 10.113], [7.098, 8.933, 9.914], [4.563, 2.6, 8.273], [2.136, 8.245, 11.33], [3.521, 4.73, 11.607], [7.348, 5.021, 10.506], [5.439, 8.671, 7.768], [9.923, 9.533, 11.102], [3.94, 5.146, 5.246], [1.858, 6.798, 5.655], [3.044, 5.208, 10.11], [4.308, 0.776, 5.944], [6.079, 5.932, 10.91], [1.018, 9.431, 11.392], [6.03, 9.64, 8.918], [7.02, 7.79, 5.861], [6.046, 9.646, 12.186], [3.929, 0.866, 11.912], [7.302, 1.797, 8.33], [9.824, 8.761, 9.661], [4.41, 7.724, 5.5], [0.564, 7.515, 6.332], [7.16, 8.651, 11.523], [9.622, 7.086, 5.704], [4.414, 2.258, 5.196], [3.223, 1.979, 11.001], [9.665, 0.678, 11.378], [1.221, 1.483, 8.817], [6.127, 2.892, 8.371], [3.434, 6.524, 5.982], [5.119, 4.915, 11.723], [3.928, 3.719, 7.318], [5.436, 10.142, 5.587], [4.317, 1.161, 7.536], [8.194, 6.815, 6.455], [3.628, 3.622, 5.73], [8.135, 2.38, 7.046], [0.524, 4.776, 12.756], [0.884, 2.815, 6.314], [3.536, 6.479, 7.592], [10.124, 1.55, 9.014], [1.424, 10.497, 6.393], [8.848, 4.271, 8.559], [2.868, 0.084, 5.656], [5.616, 8.594, 6.151], [9.444, 3.397, 10.939], [0.703, 9.109, 6.074], [6.681, 7.137, 11.802], [2.972, 3.25, 11.943], [4.802, 10.052, 9.906], [10.112, 3.799, 6.225], [4.101, 2.541, 9.787], [3.583, 6.506, 9.232], [1.507, 2.741, 7.83], [5.164, 6.578, 9.704], [8.704, 8.898, 11.976], [4.591, 9.944, 11.532], [2.626, 7.698, 9.863], [5.5, 8.835, 17.174], [8.618, 8.501, 19.52], [10.161, 0.621, 23.275], [8.413, 10.005, 22.988], [0.615, 8.814, 20.652], [6.661, 9.683, 24.8], [8.412, 7.281, 22.796], [8.409, 2.031, 22.789], [1.825, 2.306, 17.395], [5.54, 0.328, 14.87], [2.214, 4.199, 16.75], [4.91, 8.535, 24.377], [1.899, 6.89, 18.528], [8.417, 0.496, 19.092], [1.41, 8.537, 24.381], [1.41, 4.758, 22.991], [3.203, 5.997, 21.175], [4.91, 10.006, 22.985], [8.41, 3.282, 24.375], [8.36, 5.526, 19.19], [8.411, 4.756, 22.988], [8.388, 3.708, 17.538], [8.523, 6.921, 20.658], [3.162, 1.99, 24.744], [3.165, 7.241, 24.753], [10.23, 9.444, 15.341], [6.66, 5.87, 23.279], [3.523, 9.996, 18.266], [1.668, 6.077, 16.57], [2.36, 3.145, 19.244], [4.908, 4.758, 22.989], [6.657, 7.242, 24.748], [6.66, 1.99, 24.742], [10.308, 6.151, 21.092], [3.443, 8.437, 20.28], [4.907, 7.282, 22.793], [1.517, 0.476, 16.203], [4.908, 2.031, 22.788], [10.157, 1.989, 24.747], [1.41, 10.007, 22.988], [3.16, 0.621, 23.273], [1.407, 7.284, 22.798], [5.974, 8.756, 19.966], [8.117, 1.728, 20.64], [8.412, 8.534, 24.379], [1.522, 1.999, 20.58], [3.159, 9.683, 24.801], [1.407, 2.034, 22.791], [4.909, 3.282, 24.374], [10.162, 9.681, 24.804], [10.158, 7.239, 24.757], [1.613, 7.149, 20.532], [10.16, 5.872, 23.282], [4.85, 0.363, 16.898], [1.409, 3.284, 24.377], [6.662, 0.619, 23.273], [3.159, 5.872, 23.281], [10.2, 10.019, 19.475], [3.64, 6.434, 16.507], [3.773, 2.026, 16.944], [6.528, 0.731, 21.181], [4.545, 10.259, 20.076], [4.932, 7.047, 20.681], [7.164, 9.478, 18.315], [6.66, 4.43, 24.802], [6.715, 6.171, 21.181], [4.851, 6.454, 18.823], [10.106, 0.946, 21.113], [3.059, 0.825, 21.05], [10.16, 4.43, 24.804], [3.788, 7.875, 17.844], [3.158, 4.43, 24.804], [7.066, 0.435, 15.069], [7.784, 1.526, 14.349], [9.558, 4.079, 16.471], [7.108, 0.504, 16.635], [8.398, 4.02, 19.089], [1.42, 5.895, 13.14], [8.812, 8.582, 15.419], [0.287, 9.319, 17.72], [5.747, 0.602, 18.682], [0.957, 1.068, 18.913], [0.954, 9.574, 16.38], [8.972, 7.317, 14.724], [1.318, 6.324, 14.58], [2.948, 5.587, 12.862], [8.348, 8.604, 16.871], [4.408, 4.346, 17.801], [9.77, 2.77, 13.638], [1.274, 7.145, 12.188], [7.14, 3.313, 19.641], [9.54, 3.305, 19.819], [8.891, 4.263, 15.156], [7.796, 9.563, 14.646], [10.265, 5.297, 17.041], [2.003, 8.475, 16.206], [10.47, 2.82, 16.449]]}, "structure_after_r2SCAN": {"cell_angstrom": [10.5, 10.5, 30.0], "elements": "O Si O O O O Si O O O Si O O Si O O Si Si Si O O Si O O O Si Si O Si O O O Si O O Si Si O O Si O Si O Si O O O O Si Si O O Si O O Si O O Si O O O O O O O Si O O O Si O O O Hf O O O O O Hf O O Hf O O Hf O O O Hf O O O Hf O O O Hf O Hf O O O O O O O O O O O Hf O O Hf Hf Hf O O Hf O O Hf Hf Hf Hf Hf Hf Hf O O O Hf Hf Hf O O O O O O Hf O P O P O P P P O O O P O O O O Sr Sr O O O O O O O O", "tags": "0100100010110011011101001011001101001001100010000001001000010111011011111122122211121122122121122121112221121222221121222221212221111111211112121111111111111111111111111", "positions_angstrom": [[7.891, 5.193, 6.334], [9.295, 1.894, 10.382], [6.822, 0.282, 8.064], [1.609, 0.13, 8.015], [1.871, 1.524, 10.29], [0.536, 1.276, 5.893], [8.693, 3.921, 6.998], [8.406, 7.182, 8.036], [3.52, 8.916, 11.917], [0.491, 7.145, 7.928], [8.878, 4.736, 10.087], [7.786, 1.804, 9.87], [2.058, 3.404, 5.384], [9.74, 7.282, 8.974], [9.756, 6.107, 10.105], [7.078, 8.921, 9.917], [4.563, 2.6, 8.273], [2.18, 8.366, 11.194], [3.521, 4.832, 11.64], [7.368, 5.063, 10.499], [5.439, 8.671, 7.768], [9.899, 9.541, 11.095], [3.94, 5.146, 5.246], [1.858, 6.798, 5.655], [3.023, 5.348, 10.163], [4.308, 0.776, 5.944], [6.091, 5.949, 10.906], [1.011, 9.482, 11.331], [6.03, 9.64, 8.918], [7.02, 7.79, 5.861], [6.052, 9.705, 12.181], [3.974, 0.981, 11.902], [7.302, 1.797, 8.33], [9.803, 8.758, 9.655], [4.41, 7.724, 5.5], [0.564, 7.515, 6.332], [7.144, 8.67, 11.53], [9.622, 7.086, 5.704], [4.414, 2.258, 5.196], [3.214, 2.075, 11.006], [9.612, 0.653, 11.357], [1.221, 1.483, 8.817], [6.127, 2.892, 8.371], [3.434, 6.524, 5.982], [5.127, 4.926, 11.705], [3.928, 3.719, 7.318], [5.436, 10.142, 5.587], [4.317, 1.161, 7.536], [8.194, 6.815, 6.455], [3.628, 3.622, 5.73], [8.135, 2.38, 7.046], [0.655, 5.104, 13.171], [0.884, 2.815, 6.314], [3.536, 6.479, 7.592], [10.133, 1.568, 9.043], [1.424, 10.497, 6.393], [8.848, 4.271, 8.559], [2.868, 0.084, 5.656], [5.616, 8.594, 6.151], [9.494, 3.44, 10.938], [0.703, 9.109, 6.074], [6.635, 7.165, 11.825], [2.92, 3.36, 11.928], [4.826, 10.134, 9.89], [10.112, 3.799, 6.225], [4.082, 2.628, 9.78], [3.611, 6.572, 9.221], [1.507, 2.741, 7.83], [5.195, 6.589, 9.682], [8.693, 8.872, 11.97], [4.613, 10.048, 11.514], [2.718, 7.856, 9.735], [5.618, 10.268, 17.148], [8.725, 10.065, 19.49], [10.373, 2.132, 23.198], [8.626, 11.516, 22.911], [0.727, 10.258, 20.521], [6.874, 11.194, 24.723], [8.624, 8.792, 22.719], [8.621, 3.542, 22.712], [1.963, 3.81, 17.363], [5.435, 1.463, 14.74], [2.307, 5.72, 16.784], [5.123, 10.046, 24.3], [1.996, 8.382, 18.406], [8.572, 2.041, 18.951], [1.622, 10.048, 24.304], [1.622, 6.269, 22.914], [3.39, 7.495, 21.1], [5.122, 11.517, 22.908], [8.622, 4.793, 24.298], [8.67, 7.064, 19.131], [8.623, 6.267, 22.911], [8.508, 5.196, 17.551], [8.748, 8.465, 20.603], [3.374, 3.501, 24.667], [3.377, 8.752, 24.676], [10.023, 11.167, 15.286], [6.873, 7.381, 23.202], [3.576, 11.411, 18.127], [1.706, 7.566, 16.418], [2.553, 4.607, 19.18], [5.12, 6.269, 22.912], [6.87, 8.753, 24.671], [6.872, 3.501, 24.665], [10.513, 7.636, 21.035], [3.592, 9.884, 20.165], [5.119, 8.793, 22.716], [1.525, 1.949, 15.983], [5.12, 3.542, 22.711], [10.369, 3.5, 24.67], [1.622, 11.518, 22.911], [3.372, 2.132, 23.196], [1.619, 8.795, 22.721], [6.077, 10.254, 19.884], [8.318, 3.23, 20.572], [8.624, 10.045, 24.302], [1.689, 3.499, 20.513], [3.371, 11.194, 24.724], [1.619, 3.545, 22.714], [5.121, 4.793, 24.297], [10.374, 11.192, 24.727], [10.37, 8.75, 24.68], [1.781, 8.619, 20.443], [10.372, 7.383, 23.205], [4.886, 1.761, 16.784], [1.621, 4.796, 24.3], [6.874, 2.13, 23.196], [3.371, 7.384, 23.204], [10.344, 11.526, 19.378], [3.684, 8.0, 16.372], [3.87, 3.469, 16.802], [6.77, 2.215, 21.094], [4.618, 11.719, 19.952], [5.125, 8.504, 20.614], [7.271, 11.003, 18.278], [6.872, 5.942, 24.725], [6.938, 7.711, 21.089], [5.001, 7.847, 18.754], [10.288, 2.427, 21.023], [3.234, 2.308, 20.972], [10.372, 5.941, 24.727], [3.949, 9.278, 17.82], [3.371, 5.942, 24.727], [6.959, 1.593, 14.859], [7.647, 2.546, 13.946], [9.598, 5.434, 16.369], [7.113, 1.9, 16.392], [8.668, 5.555, 19.081], [1.594, 6.249, 13.192], [8.844, 9.987, 15.419], [0.364, 10.844, 17.588], [5.814, 2.081, 18.555], [1.17, 2.526, 18.848], [0.896, 11.076, 16.185], [9.348, 8.742, 14.844], [1.615, 7.14, 14.397], [3.07, 5.735, 12.928], [8.398, 10.008, 16.869], [4.6, 5.849, 17.462], [9.904, 3.318, 14.151], [1.404, 7.134, 11.92], [7.421, 4.908, 19.724], [9.845, 4.823, 19.724], [8.837, 5.28, 15.097], [7.646, 10.649, 14.587], [10.29, 6.747, 16.702], [1.727, 9.874, 15.812], [10.572, 4.224, 16.531]]}, "run_times": ["melt and quench of 2 cells with the learned potential PET-MAD, 64 runs (169 atoms): 3,320 to 8,867 s each on 4 vCPUs (AMD EPYC).", "r²SCAN relaxation, 127 runs (169 atoms): 142 to 1,340 s each on 16 vCPUs (AMD EPYC, Intel Xeon).", "HSE06 single point, 4 runs (169 atoms): 420 to 1,516 s each on 16 vCPUs (AMD EPYC, Intel Xeon)."]}